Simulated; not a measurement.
{"series": "Knocking O off bare α-Al₂O₃(0001), from atom 112", "what_changes": "the kick's angle from the normal, at one azimuth", "about": "These values are gathered from the members' own records, and the series may have further members that aren't given here. A pair of members is compared in the methods that have both. The methods disagree on it if two put it in opposite orders, each by more than any stated margin, and it's otherwise too close to tell if one is within that margin. Signs are counted likewise. A percentage is null where the mean size is within the margin. Agreement between methods doesn't show that they're right.", "quantities": [{"quantity": "the least kick that takes it off, in eV", "methods_and_checks": ["Molecular dynamics in r²SCAN in VASP, on few k-points, with each threshold found to within 3%. Where surfaces are compared, each has one site, chosen for its few bonds to the host, and beside a foreign atom if any is. It needn't be the easiest site. A group's atoms all get the same velocity, and the threshold for a recoil of just one of them could be quite different. A sample was searched again in other functionals. Three thresholds in r²SCAN were checked against electron-beam damage. A threshold's largest part is the energy to free an atom, which was checked by 24 elements' cohesive energies, without zero-point or spin–orbit terms. In r²SCAN those are a mean of 0.36 eV (6%) off, and the differences between elements 0.51 eV (25%), of which 94% have the right sign. The three thresholds meet the marks that were set beforehand, and those differences miss theirs, of 20%. Neither check has a surface of this sort, so it's unchecked."], "members": [{"member": "0°", "note": "After a weaker kick it comes back while moving fast sideways, and might then bounce off.", "r²SCAN": 13.8}, {"member": "25°", "r²SCAN": 13.7}, {"member": "50°", "r²SCAN": 14.4}]}, {"quantity": "the frozen removal energy, in eV", "methods_and_checks": ["In VASP, on few k-points. The energy to take the kicked atoms far away with every atom frozen, theirs and the slab's, as single points on the r²SCAN structure. The slab and the free atoms are each neutral, and each the lowest that a few starting spins led to. The other methods start from r²SCAN's electronic states, and only rVV10 has long-range dispersion. Nothing relaxes, so it's more than a desorption energy. It can't be measured."], "members": [{"member": "0°", "r²SCAN": 9.41, "r²SCAN+rVV10": 9.49, "PBEsol": 9.47, "RPBE": 8.45, "HSE06": 8.97}, {"member": "25°", "r²SCAN": 9.41, "r²SCAN+rVV10": 9.49, "PBEsol": 9.47, "RPBE": 8.45, "HSE06": 8.97}, {"member": "50°", "r²SCAN": 9.41, "r²SCAN+rVV10": 9.49, "PBEsol": 9.47, "RPBE": 8.45, "HSE06": 8.97}], "agreement": {"margin": 0.1, "all methods": {"on_each_member's_sign": {"agree": 3, "disagree": 0}, "on_each_pair's_order": {"agree": 0, "disagree": 0, "too_close_to_tell": 3}}, "r²SCAN+rVV10 against r²SCAN": {"on_each_member's_sign": {"agree": 3, "disagree": 0}, "on_each_pair's_order": {"agree": 0, "disagree": 0, "too_close_to_tell": 3}, "mean_difference": 0.08, "mean_absolute_difference_as_percent_of_the_mean_size": 0.9, "mean_absolute_difference_in_changes_between_members_as_percent_of_their_mean_size": null}, "PBEsol against r²SCAN": {"on_each_member's_sign": {"agree": 3, "disagree": 0}, "on_each_pair's_order": {"agree": 0, "disagree": 0, "too_close_to_tell": 3}, "mean_difference": 0.06, "mean_absolute_difference_as_percent_of_the_mean_size": 0.6, "mean_absolute_difference_in_changes_between_members_as_percent_of_their_mean_size": null}, "RPBE against r²SCAN": {"on_each_member's_sign": {"agree": 3, "disagree": 0}, "on_each_pair's_order": {"agree": 0, "disagree": 0, "too_close_to_tell": 3}, "mean_difference": -0.96, "mean_absolute_difference_as_percent_of_the_mean_size": 10.2, "mean_absolute_difference_in_changes_between_members_as_percent_of_their_mean_size": null}, "HSE06 against r²SCAN": {"on_each_member's_sign": {"agree": 3, "disagree": 0}, "on_each_pair's_order": {"agree": 0, "disagree": 0, "too_close_to_tell": 3}, "mean_difference": -0.44, "mean_absolute_difference_as_percent_of_the_mean_size": 4.7, "mean_absolute_difference_in_changes_between_members_as_percent_of_their_mean_size": null}}}]}